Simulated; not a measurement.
{"material": "amorphous SiO₂/largely crystalline HfO₂ with an oxide layer of 75% Ti and 25% V", "family": "dipole layers between amorphous silica and largely crystalline hafnia", "design": {"dopant": "V", "codopant": "Ti", "share": 75}, "added_cations_1e14_per_cm2": {"Ti": 5.44, "V": 1.81}, "method": "Learned potentials made this structure. NEP89 quenched the two films, and PET-MAD relaxed them, and then, with every mass set to 25 u, melted the middle of the stack at 5000 K, held it at 3200 K for 4.5 ps, cooled it to 1400 K in 9 ps and then to 100 K, and relaxed it. r²SCAN at 500 eV (PAW, Γ point, dipole correction) then relaxed it for up to 12 steps, towards 0.12 eV/Å. Atoms tagged 0 stayed where the potentials put them, and those tagged 2 moved as one body. The undoped stacks' and crystalline oxides' values were calculated beforehand in the DFT code, with the same PAW files. A threshold shift is the vacuum step of a blank, which is the same stack with a layer of HfO₂, less this stack's.", "check_against_measurements": "This method missed its check: for six elements, differences between mean shifts were 0.32 V off, where 0.25 was allowed and predicting no change gives 0.44. That supports a large change's direction, and not its size. The other quantities are unchecked. Measured with Ti alone, in other stacks: about +0.25 V for 1 nm of its oxide (Maeng et al., Applied Physics Letters 96, 082905, 2010). No measured shift was compared for V.", "limits": "There is no silicon channel, gate metal or fixed charge, and the layer was put at the interface by hand. The potentials have no explicit long-range electrostatics. PET-MAD's energies favour large dipoles more than r²SCAN's do, so it probably exaggerates differences between layers. The slab's free faces can set its gap. The melt's height is fixed by an assumed volume for each oxide, which the added thickness mostly repeats.", "note": "This is one small glass. Its step scatters from glass to glass by 0.6 to 1.2 V, depending on the layer, so only the mean of many is a prediction. A state's shares are as the DFT code divides it among the atoms, and another division would give other shares.", "zero_of_the_shifts": "The blank only adds HfO₂ to HfO₂, which should shift nothing, yet its vacuum step lies 0.26 ± 0.05 V from that of the stack with no layer, for an unknown cause. So the zero of these shifts is unsure by about that much, and those from the blank were mostly more negative than the measured ones. This layer's mean shift is negative from the blank and positive from the stack with no layer, so the calculation doesn't show which way it moves a threshold.", "threshold_shift_of_all_cells_V": {"mean": -0.18, "standard_error": 0.066, "cells": 126, "mean_from_the_stack_with_no_layer": 0.095}, "r2SCAN": {"vacuum_step_hafnia_less_silica_eV": -2.039, "slab_gap_eV": 2.408, "highest_filled_state_shares": {"Si": 0.03, "O": 0.96, "Hf": 0.01, "Ti": 0.0, "V": 0.0}, "lowest_empty_state_shares": {"Si": 0.0, "O": 0.26, "Hf": 0.02, "Ti": 0.14, "V": 0.58}, "threshold_shift_V": 0.772, "largest_force_left_eV_per_angstrom": 0.074, "dopants": {"Ti": {"effective_coordination_number": 4.34, "oxygen_bond_angstrom": 1.874, "share_of_its_oxygens_on_Si": 0.13, "share_of_its_oxygens_on_Hf": 0.65}, "V": {"effective_coordination_number": 3.89, "oxygen_bond_angstrom": 1.705, "share_of_its_oxygens_on_Si": 0.25, "share_of_its_oxygens_on_Hf": 0.38}}, "Si_O_Si_bridges": 44, "oxygens_on_one_Si": 8, "O_O_bonds": 0}, "structure_from_the_learned_potentials": {"cell_angstrom": [10.5, 10.5, 29.0], "elements": "Si O Si O O O O O O Si O O Si O O O Si O O O Si O O O Si O O O O O Si O Si Si Si Si Si Si O O O O O Si Si O O O Si O O Si O Si Si O O Si O Si O O O O Si O O O O O Si O O O O Hf O O O O Hf O O Hf O Hf Hf O O O O O Hf O Hf O Hf O Hf Hf Hf O Hf O Hf O Hf O Hf O O Hf O O Hf O Hf O O O O O O Hf Hf Hf Hf O O O O Hf O O O O O O O O O Hf O O O Ti O O O O O Ti V O Ti O O O O Ti O O O O O V Ti Ti O", "tags": "1101011001111011100000001111101011110001110010010010100110011011100100011222211212221212111121121112121222112221121122111211122112222222111122121111111111111111111111111", "positions_angstrom": [[10.37, 4.389, 11.986], [0.531, 3.524, 13.186], [9.562, 9.841, 6.39], [2.853, 2.875, 17.893], [8.583, 8.67, 5.782], [1.564, 1.24, 11.746], [3.979, 9.607, 12.652], [3.155, 3.699, 7.946], [9.185, 4.072, 5.686], [2.739, 4.599, 11.1], [3.167, 0.766, 9.591], [1.324, 9.633, 13.396], [8.135, 8.201, 9.41], [2.905, 9.26, 7.678], [4.014, 8.795, 10.003], [6.547, 3.318, 10.287], [2.899, 9.698, 9.252], [1.441, 1.63, 7.381], [7.373, 2.01, 5.865], [2.531, 6.176, 7.395], [7.741, 3.559, 6.316], [5.068, 5.57, 7.675], [2.299, 7.861, 5.455], [6.284, 1.317, 8.137], [2.692, 8.808, 13.38], [1.245, 2.616, 9.589], [9.644, 8.75, 9.171], [6.822, 5.281, 11.968], [9.725, 10.448, 11.178], [8.574, 0.166, 7.407], [6.468, 6.7, 12.668], [7.752, 3.458, 7.972], [4.134, 8.364, 11.56], [7.128, 2.413, 9.066], [7.386, 3.836, 11.602], [8.14, 0.184, 10.864], [7.122, 0.737, 6.88], [2.515, 6.272, 5.778], [0.587, 4.054, 7.401], [2.802, 7.618, 12.209], [7.476, 1.726, 20.044], [3.399, 5.47, 9.857], [2.121, 0.061, 5.477], [1.067, 1.28, 5.812], [9.082, 7.046, 11.823], [4.037, 5.784, 5.301], [10.129, 0.573, 5.478], [1.486, 9.388, 9.975], [3.575, 5.255, 8.23], [0.416, 9.106, 6.902], [9.006, 3.701, 11.346], [7.108, 8.424, 6.481], [9.728, 5.767, 12.526], [5.492, 5.781, 6.115], [1.964, 9.177, 6.352], [7.403, 9.391, 10.24], [5.475, 7.494, 11.677], [1.657, 3.068, 8.117], [7.347, 8.009, 8.041], [2.351, 1.84, 10.516], [8.346, 6.88, 10.336], [6.373, 9.893, 6.322], [3.072, 4.822, 12.684], [1.101, 4.777, 10.977], [0.009, 9.177, 10.483], [0.985, 2.749, 5.103], [1.237, 5.369, 5.23], [8.142, 1.452, 9.887], [6.233, 7.219, 5.849], [6.572, 4.59, 5.789], [0.334, 4.105, 5.8], [7.874, 7.543, 12.788], [1.641, 5.534, 14.972], [2.372, 8.278, 22.076], [0.609, 3.344, 23.892], [4.121, 7.164, 22.363], [5.866, 5.758, 21.877], [1.974, 0.326, 17.936], [4.039, 1.892, 20.263], [7.625, 0.538, 23.828], [2.24, 6.384, 19.522], [4.117, 3.348, 23.89], [0.615, 0.536, 23.834], [4.114, 1.913, 22.365], [0.649, 3.23, 16.327], [0.621, 7.161, 22.37], [2.338, 3.262, 19.74], [7.613, 3.347, 23.887], [6.762, 1.001, 15.039], [9.763, 5.467, 17.779], [6.385, 0.869, 17.809], [1.92, 7.993, 17.975], [9.363, 4.497, 23.465], [7.562, 7.223, 16.145], [5.857, 4.76, 19.667], [2.359, 0.501, 21.88], [9.008, 8.952, 19.791], [0.451, 7.035, 20.279], [5.648, 0.733, 19.75], [2.363, 4.496, 23.465], [9.431, 5.526, 19.842], [5.865, 3.029, 22.07], [0.468, 9.495, 17.339], [4.113, 5.788, 23.831], [0.611, 1.911, 22.363], [4.127, 8.596, 23.891], [5.482, 8.201, 19.188], [9.262, 5.102, 15.417], [5.866, 4.498, 23.459], [7.62, 8.597, 23.889], [5.871, 8.281, 22.068], [2.31, 1.652, 16.32], [1.088, 1.727, 20.217], [9.364, 5.757, 21.884], [2.16, 10.483, 19.858], [5.832, 6.457, 14.117], [9.374, 9.749, 23.461], [9.374, 8.279, 22.076], [8.564, 2.909, 17.199], [4.194, 9.843, 19.623], [6.964, 9.511, 19.754], [0.626, 8.594, 23.897], [3.511, 3.641, 15.557], [2.303, 6.965, 16.181], [0.732, 0.993, 13.512], [7.616, 1.913, 22.359], [5.874, 9.746, 23.46], [5.444, 3.854, 17.939], [4.319, 6.288, 16.367], [5.868, 0.504, 21.877], [7.612, 5.79, 23.837], [7.621, 7.164, 22.364], [4.117, 0.538, 23.833], [2.362, 3.025, 22.08], [9.369, 0.504, 21.873], [2.357, 5.753, 21.881], [9.363, 8.108, 18.03], [6.031, 6.39, 18.729], [5.403, 8.775, 17.307], [2.401, 5.474, 17.731], [0.615, 5.786, 23.842], [2.372, 9.747, 23.465], [0.836, 4.572, 19.824], [9.363, 3.031, 22.071], [0.229, 7.858, 15.942], [2.206, 4.085, 14.113], [2.99, 8.277, 14.877], [3.922, 7.312, 20.222], [5.75, 9.046, 14.89], [10.332, 8.035, 11.605], [8.111, 7.177, 20.247], [9.256, 6.885, 16.507], [7.565, 1.425, 13.626], [7.318, 0.376, 12.264], [5.764, 7.412, 15.671], [4.013, 0.612, 16.056], [3.74, 4.71, 19.9], [0.733, 0.34, 15.795], [7.05, 2.943, 12.949], [8.062, 1.507, 18.284], [9.212, 0.144, 18.203], [0.479, 9.528, 19.707], [2.171, 2.043, 14.325], [3.323, 3.076, 10.902], [9.22, 1.405, 13.869], [9.741, 4.056, 16.619], [3.928, 4.442, 17.101], [5.57, 10.353, 16.139], [7.823, 4.409, 19.875]]}, "structure_after_r2SCAN": {"cell_angstrom": [10.5, 10.5, 29.0], "elements": "Si O Si O O O O O O Si O O Si O O O Si O O O Si O O O Si O O O O O Si O Si Si Si Si Si Si O O O O O Si Si O O O Si O O Si O Si Si O O Si O Si O O O O Si O O O O O Si O O O O Hf O O O O Hf O O Hf O Hf Hf O O O O O Hf O Hf O Hf O Hf Hf Hf O Hf O Hf O Hf O Hf O O Hf O O Hf O Hf O O O O O O Hf Hf Hf Hf O O O O Hf O O O O O O O O O Hf O O O Ti O O O O O Ti V O Ti O O O O Ti O O O O O V Ti Ti O", "tags": "1101011001111011100000001111101011110001110010010010100110011011100100011222211212221212111121121112121222112221121122111211122112222222111122121111111111111111111111111", "positions_angstrom": [[10.465, 4.457, 11.975], [0.656, 3.666, 13.214], [9.562, 9.841, 6.39], [3.086, 3.167, 17.89], [8.583, 8.67, 5.782], [1.689, 1.304, 11.769], [4.139, 9.691, 12.561], [3.155, 3.699, 7.946], [9.185, 4.072, 5.686], [2.816, 4.636, 11.074], [3.246, 0.798, 9.572], [1.503, 9.734, 13.409], [8.183, 8.214, 9.386], [2.905, 9.26, 7.678], [4.095, 8.822, 9.952], [6.622, 3.356, 10.305], [2.966, 9.732, 9.231], [1.441, 1.63, 7.381], [7.373, 2.01, 5.865], [2.531, 6.176, 7.395], [7.741, 3.559, 6.316], [5.068, 5.57, 7.675], [2.299, 7.861, 5.455], [6.284, 1.317, 8.137], [2.873, 8.92, 13.341], [1.287, 2.616, 9.6], [9.69, 8.765, 9.132], [6.936, 5.34, 11.996], [9.805, 10.484, 11.108], [8.574, 0.166, 7.407], [6.591, 6.785, 12.646], [7.752, 3.458, 7.972], [4.256, 8.416, 11.508], [7.14, 2.418, 9.067], [7.494, 3.901, 11.585], [8.215, 0.201, 10.848], [7.122, 0.737, 6.88], [2.515, 6.272, 5.778], [0.587, 4.054, 7.401], [2.935, 7.699, 12.205], [7.672, 2.124, 19.978], [3.454, 5.517, 9.842], [2.121, 0.061, 5.477], [1.067, 1.28, 5.812], [9.187, 7.094, 11.778], [4.037, 5.784, 5.301], [10.129, 0.573, 5.478], [1.556, 9.439, 9.955], [3.575, 5.255, 8.23], [0.416, 9.106, 6.902], [9.112, 3.764, 11.323], [7.108, 8.424, 6.481], [9.828, 5.833, 12.513], [5.492, 5.781, 6.115], [1.964, 9.177, 6.352], [7.47, 9.404, 10.24], [5.584, 7.526, 11.629], [1.657, 3.068, 8.117], [7.347, 8.009, 8.041], [2.436, 1.876, 10.501], [8.434, 6.894, 10.309], [6.373, 9.893, 6.322], [3.184, 4.911, 12.641], [1.184, 4.812, 10.946], [0.075, 9.21, 10.426], [0.985, 2.749, 5.103], [1.237, 5.369, 5.23], [8.168, 1.466, 9.872], [6.233, 7.219, 5.849], [6.572, 4.59, 5.789], [0.334, 4.105, 5.8], [7.995, 7.627, 12.74], [1.844, 5.747, 14.972], [2.58, 8.698, 22.05], [0.817, 3.765, 23.865], [4.329, 7.584, 22.337], [6.075, 6.178, 21.851], [2.186, 0.646, 17.916], [4.245, 2.273, 20.245], [7.833, 0.958, 23.802], [2.454, 6.752, 19.511], [4.325, 3.769, 23.863], [0.824, 0.956, 23.808], [4.323, 2.334, 22.338], [0.85, 3.51, 16.314], [0.829, 7.582, 22.343], [2.541, 3.657, 19.705], [7.821, 3.768, 23.861], [7.032, 1.174, 15.089], [9.969, 5.776, 17.753], [6.584, 1.178, 17.782], [2.15, 8.283, 17.943], [9.571, 4.917, 23.438], [7.772, 7.524, 16.101], [6.058, 5.087, 19.671], [2.567, 0.921, 21.853], [9.24, 9.332, 19.755], [0.654, 7.437, 20.255], [5.848, 1.111, 19.719], [2.571, 4.916, 23.438], [9.636, 5.918, 19.821], [6.073, 3.449, 22.043], [0.717, 9.777, 17.337], [4.322, 6.208, 23.804], [0.819, 2.331, 22.336], [4.335, 9.017, 23.865], [5.732, 8.553, 19.21], [9.483, 5.422, 15.388], [6.074, 4.918, 23.432], [7.829, 9.017, 23.863], [6.08, 8.701, 22.042], [2.559, 1.941, 16.307], [1.308, 2.12, 20.185], [9.572, 6.177, 21.857], [2.392, 10.871, 19.839], [5.99, 6.644, 14.127], [9.582, 10.17, 23.434], [9.582, 8.699, 22.05], [8.749, 3.259, 17.176], [4.424, 10.209, 19.574], [7.197, 9.9, 19.753], [0.834, 9.014, 23.87], [3.697, 3.848, 15.545], [2.5, 7.189, 16.16], [0.945, 1.104, 13.573], [7.824, 2.333, 22.332], [6.082, 10.166, 23.433], [5.65, 4.157, 17.957], [4.525, 6.532, 16.367], [6.076, 0.925, 21.851], [7.82, 6.21, 23.81], [7.829, 7.584, 22.337], [4.326, 0.958, 23.806], [2.57, 3.445, 22.053], [9.578, 0.924, 21.847], [2.565, 6.173, 21.855], [9.587, 8.436, 18.006], [6.205, 6.721, 18.75], [5.657, 9.034, 17.305], [2.636, 5.749, 17.753], [0.823, 6.206, 23.815], [2.58, 10.167, 23.438], [1.042, 4.976, 19.828], [9.571, 3.452, 22.045], [0.464, 8.125, 15.933], [2.332, 4.257, 14.103], [3.248, 8.437, 14.84], [4.124, 7.704, 20.208], [5.92, 9.285, 14.867], [10.437, 8.076, 11.558], [8.308, 7.577, 20.218], [9.467, 7.194, 16.478], [7.758, 1.506, 13.606], [7.454, 0.421, 12.286], [5.953, 7.656, 15.648], [4.231, 0.861, 16.063], [3.959, 5.075, 19.952], [0.973, 0.58, 15.766], [7.208, 3.008, 12.947], [8.255, 1.828, 18.237], [9.426, 0.474, 18.192], [0.721, 9.9, 19.677], [2.385, 2.245, 14.303], [3.401, 3.123, 10.867], [9.415, 1.497, 13.793], [9.951, 4.37, 16.59], [4.149, 4.701, 17.063], [5.784, 10.583, 16.135], [8.036, 4.813, 19.909]]}, "run_times": ["melt and quench of 2 cells with the learned potential PET-MAD, 64 runs (169 atoms): 1,965 to 6,290 s each on 4 vCPUs (AMD EPYC, Intel Xeon).", "r²SCAN relaxation, 128 runs (169 atoms): 113 to 1,026 s each on 16 vCPUs (AMD EPYC, Intel Xeon).", "HSE06 single point, 4 runs (169 atoms): 698 to 1,092 s each on 16 vCPUs (AMD EPYC, Intel Xeon)."]}